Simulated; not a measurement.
{"formula": "La2Pt3SnGe4", "space_group": "P-4m2", "property": "band gap", "method": {"name": "HSE06, without phonons or spin–orbit coupling", "program": "dft", "known_error": "In our tests HSE06 closed several narrow gaps, of up to 0.3 eV, and an optical one of 0.75 eV. A zero can also be false where the real crystal has a lower symmetry."}, "values": {"band_gap_eV": 0.0, "band_gap_with_spin_orbit_eV": null}, "structure": {"cell": {"a": 4.431, "c": 10.414}, "sites": [["La", "2g", 0, 0.5, 0.2629], ["Pt", "1a", 0, 0, 0], ["Pt", "2g", 0, 0.5, 0.6156], ["Sn", "1b", 0.5, 0.5, 0], ["Ge", "1c", 0.5, 0.5, 0.5], ["Ge", "1d", 0, 0, 0.5], ["Ge", "2g", 0, 0.5, 0.8507]], "relaxed_in": "r²SCAN", "starting_structure": "a calculated one from the Alexandria database"}, "ground_state": {"method": "r²SCAN", "program": "dft", "energy_above_hull_meV_per_atom": 52, "band_gap_eV": 0.0, "band_gap_with_spin_orbit_eV": 0.0, "magnetic_order": "none"}, "notes_on_the_results": {"notes": ["HSE06 with spin–orbit coupling wasn't run, since so plain a metal would have no gap with it either."]}, "run_times": {"this_property": ["HSE06 single point with band energies (10 atoms, 72 k-points, bands at 7 k-points): 38 s on 16 vCPUs (AMD EPYC)."]}}